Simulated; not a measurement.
{"material": "amorphous SiO₂/largely crystalline HfO₂ with an oxide layer of Tm", "family": "dipole layers between amorphous silica and largely crystalline hafnia", "design": {"dopant": "Tm", "codopant": null, "share": 50}, "added_cations_1e14_per_cm2": {"Tm": 7.26}, "method": "Learned potentials made this structure. NEP89 quenched the two films, and PET-MAD relaxed them, and then, with every mass set to 25 u, melted the middle of the stack at 5000 K, held it at 3200 K for 4.5 ps, cooled it to 1400 K in 9 ps and then to 100 K, and relaxed it. r²SCAN in our DFT code at 500 eV (PAW, Γ point, dipole correction) then relaxed it for up to 12 steps, towards 0.12 eV/Å. Atoms tagged 0 stayed where the potentials put them, and those tagged 2 moved as one body. The undoped stacks' and crystalline oxides' values were calculated beforehand in our DFT code, with the same PAW files. A threshold shift is the vacuum step of a blank, which is the same stack with a layer of HfO₂, less this stack's. The learned potential is poor for open 4f shells, so it melted Lu in place of Tm, and only the DFT relaxation tells the two apart. There Tm is trivalent, with its 4f electrons held in the core, so their levels are left out of the gap.", "check_against_measurements": "This method missed its check: for six elements, differences between mean shifts were 0.32 V off, where 0.25 was allowed and predicting no change gives 0.44. That supports a large change's direction, and not its size. The other quantities are unchecked. No measured shift was compared for Tm.", "limits": "There is no silicon channel, gate metal or fixed charge, and the layer was put at the interface by hand. The potentials have no explicit long-range electrostatics. PET-MAD's energies favour large dipoles more than r²SCAN's do, so it probably exaggerates differences between layers. The slab's free faces can set its gap. The melt's height is fixed by an assumed volume for each oxide, which the added thickness mostly repeats.", "note": "This is one small glass. Its step scatters from glass to glass by 0.6 to 1.2 V, depending on the layer, so only the mean of many is a prediction. A state's shares are as our DFT code divides it among the atoms, and another division would give other shares.", "caution": "Some of these results are doubtful; see the notes after them.", "zero_of_the_shifts": "The blank only adds HfO₂ to HfO₂, which should shift nothing, yet its vacuum step lies 0.26 ± 0.05 V from that of the stack with no layer, for an unknown cause. So the zero of these shifts is unsure by about that much, and those from the blank were mostly more negative than the measured ones.", "threshold_shift_of_all_cells_V": {"mean": -0.266, "standard_error": 0.083, "cells": 126, "mean_from_the_stack_with_no_layer": -0.01}, "r2SCAN": {"vacuum_step_hafnia_less_silica_eV": -0.535, "slab_gap_eV": 4.373, "highest_filled_state_shares": {"O": 0.95, "Si": 0.0, "Hf": 0.03, "Tm": 0.02}, "lowest_empty_state_shares": {"O": 0.66, "Si": 0.11, "Hf": 0.1, "Tm": 0.13}, "threshold_shift_V": -1.142, "largest_force_left_eV_per_angstrom": 0.098, "dopants": {"Tm": {"effective_coordination_number": 5.05, "oxygen_bond_angstrom": 2.199, "share_of_its_oxygens_on_Si": 0.31, "share_of_its_oxygens_on_Hf": 0.69}}, "Si_O_Si_bridges": 44, "oxygens_on_one_Si": 8, "O_O_bonds": 0}, "structure_from_the_learned_potentials": {"cell_angstrom": [10.5, 10.5, 29.0], "elements": "O O O O Si O O Si Si Si O O Si O O O O Si Si O O O O O Si Si O Si O O O O O Si Si Si O Si Si Si Si O O O O O O Si O O O O O O O O O O Si Si Si O O Si O O Si O O O Si O O O Hf O O Hf O O O Hf O O Hf O Hf Hf O O O O Hf Hf Hf O O O Hf Hf O O O O O O O Hf Hf Hf Hf O O Hf Hf O O O O Hf O O Hf Hf O Hf O Hf O O O Hf O O O O O O Hf O O O O O Tm O Tm O Tm Tm O O O Tm O Tm O O O O O O Tm Tm", "tags": "01001011111001110110111010011010100000000111001001101010000100000110111021211212122221222112111221122222221111111222111112112112121212122222121111111111111111111111", "positions_angstrom": [[6.782, 2.084, 7.402], [0.621, 0.603, 12.442], [2.41, 1.189, 8.2], [6.141, 0.869, 5.163], [2.054, 7.349, 11.336], [6.708, 7.78, 6.431], [5.32, 6.852, 12.509], [9.746, 1.08, 11.753], [10.326, 5.65, 9.713], [7.681, 9.393, 12.053], [2.859, 3.735, 12.034], [4.824, 8.987, 5.284], [7.979, 6.825, 6.849], [4.632, 1.784, 11.773], [6.406, 7.553, 10.1], [1.124, 6.496, 10.276], [10.348, 5.186, 8.084], [2.732, 0.354, 9.554], [8.015, 7.617, 9.74], [9.706, 1.882, 7.805], [2.345, 1.492, 10.644], [8.584, 0.189, 12.54], [8.947, 6.389, 10.244], [5.014, 4.557, 7.6], [5.344, 0.582, 10.919], [10.426, 5.354, 6.469], [1.465, 5.712, 6.017], [9.569, 4.148, 12.218], [2.034, 9.419, 9.279], [2.702, 5.34, 8.295], [10.211, 4.382, 10.745], [10.083, 3.88, 5.912], [0.048, 4.426, 13.506], [9.359, 0.531, 8.639], [7.016, 2.098, 5.79], [4.957, 0.007, 5.891], [5.346, 5.989, 5.341], [6.513, 0.741, 8.259], [1.21, 9.049, 7.923], [5.143, 7.518, 5.951], [9.977, 2.309, 6.258], [8.386, 8.928, 10.645], [9.321, 2.542, 12.235], [2.413, 6.627, 12.747], [9.336, 6.486, 5.974], [7.905, 10.429, 8.278], [4.205, 10.365, 10.03], [2.366, 6.455, 7.168], [0.948, 1.643, 5.924], [6.16, 10.022, 11.84], [6.306, 1.214, 9.788], [7.331, 5.355, 7.038], [1.161, 8.641, 11.773], [8.602, 1.874, 5.45], [3.883, 3.411, 9.619], [1.222, 7.476, 7.713], [6.362, 3.542, 5.389], [3.753, 7.246, 6.814], [2.174, 0.802, 6.604], [5.051, 7.016, 10.915], [5.979, 4.816, 6.319], [10.334, 9.829, 8.198], [5.356, 10.391, 7.488], [4.13, 4.898, 8.916], [1.809, 9.721, 6.575], [3.57, 7.716, 10.744], [3.405, 2.704, 10.999], [3.577, 0.885, 5.783], [9.618, 0.914, 10.178], [4.876, 5.655, 10.078], [1.176, 9.647, 13.061], [8.545, 7.534, 8.169], [7.648, 5.535, 22.011], [10.444, 4.316, 19.353], [2.396, 6.654, 22.308], [9.478, 6.817, 20.054], [3.095, 8.503, 16.123], [9.398, 1.402, 22.309], [0.664, 6.907, 17.887], [7.646, 8.061, 21.819], [2.773, 9.75, 13.499], [4.146, 4.07, 23.408], [4.138, 2.814, 21.824], [5.896, 8.026, 23.77], [2.396, 1.405, 22.309], [4.471, 1.309, 18.021], [5.898, 6.652, 22.302], [4.145, 9.319, 23.406], [2.399, 5.22, 23.837], [2.326, 3.248, 18.428], [5.429, 3.56, 16.416], [0.643, 8.06, 21.821], [7.791, 8.013, 19.665], [8.934, 3.81, 14.96], [4.045, 2.58, 19.477], [5.899, 5.218, 23.831], [0.644, 2.811, 21.826], [5.849, 1.677, 20.27], [6.221, 1.852, 16.49], [5.897, 1.403, 22.307], [9.397, 2.775, 23.779], [2.394, 8.027, 23.777], [5.896, 10.467, 23.834], [2.397, 10.469, 23.835], [4.146, 0.288, 22.015], [7.646, 2.811, 21.823], [4.946, 8.925, 18.174], [9.568, 5.46, 18.109], [7.254, 3.019, 19.745], [0.728, 2.538, 19.621], [3.466, 10.154, 17.417], [2.396, 6.845, 20.227], [7.496, 1.918, 18.065], [0.646, 9.316, 23.406], [7.647, 9.315, 23.404], [9.397, 10.465, 23.836], [2.308, 0.675, 16.167], [9.795, 9.33, 19.363], [5.986, 7.06, 20.153], [8.915, 0.413, 18.431], [7.648, 7.181, 17.824], [7.647, 0.286, 22.017], [2.516, 6.851, 16.978], [4.154, 7.723, 19.604], [9.396, 8.024, 23.774], [0.748, 7.996, 19.656], [10.205, 2.13, 15.158], [7.648, 4.069, 23.404], [7.835, 4.602, 18.564], [9.395, 5.218, 23.833], [2.424, 8.967, 18.796], [0.647, 4.067, 23.41], [5.485, 3.999, 19.24], [5.895, 2.778, 23.775], [5.721, 7.444, 15.305], [0.647, 0.284, 22.016], [0.648, 5.533, 22.017], [2.395, 2.778, 23.781], [9.398, 6.652, 22.304], [4.138, 8.063, 21.821], [9.219, 1.71, 20.129], [4.146, 5.537, 22.016], [5.087, 0.251, 15.731], [2.406, 1.515, 20.259], [2.135, 4.644, 13.696], [0.193, 9.379, 14.286], [3.807, 7.709, 14.179], [8.262, 10.238, 16.52], [9.241, 0.369, 14.767], [7.026, 6.47, 13.862], [0.17, 1.431, 18.008], [7.614, 2.228, 15.082], [4.097, 6.364, 18.061], [1.324, 2.598, 16.474], [7.294, 9.72, 18.914], [3.469, 1.062, 14.473], [7.75, 8.34, 13.237], [8.233, 4.77, 12.931], [2.849, 5.993, 15.283], [2.653, 2.938, 14.821], [7.654, 5.235, 15.611], [10.2, 4.435, 16.488], [6.104, 5.283, 17.419], [6.587, 8.819, 16.793]]}, "structure_after_r2SCAN": {"cell_angstrom": [10.5, 10.5, 29.0], "elements": "O O O O Si O O Si Si Si O O Si O O O O Si Si O O O O O Si Si O Si O O O O O Si Si Si O Si Si Si Si O O O O O O Si O O O O O O O O O O Si Si Si O O Si O O Si O O O Si O O O Hf O O Hf O O O Hf O O Hf O Hf Hf O O O O Hf Hf Hf O O O Hf Hf O O O O O O O Hf Hf Hf Hf O O Hf Hf O O O O Hf O O Hf Hf O Hf O Hf O O O Hf O O O O O O Hf O O O O O Tm O Tm O Tm Tm O O O Tm O Tm O O O O O O Tm Tm", "tags": "01001011111001110110111010011010100000000111001001101010000100000110111021211212122221222112111221122222221111111222111112112112121212122222121111111111111111111111", "positions_angstrom": [[6.782, 2.084, 7.402], [0.631, 0.577, 12.413], [2.41, 1.189, 8.2], [6.141, 0.869, 5.163], [2.067, 7.345, 11.26], [6.708, 7.78, 6.431], [5.361, 6.9, 12.422], [9.76, 1.069, 11.733], [10.315, 5.64, 9.694], [7.666, 9.397, 12.05], [2.852, 3.812, 11.919], [4.824, 8.987, 5.284], [7.979, 6.825, 6.849], [4.614, 1.805, 11.768], [6.38, 7.544, 9.983], [1.121, 6.461, 10.247], [10.348, 5.186, 8.084], [2.731, 0.356, 9.554], [8.003, 7.608, 9.726], [9.706, 1.882, 7.805], [2.338, 1.502, 10.634], [8.594, 0.177, 12.497], [8.949, 6.394, 10.24], [5.014, 4.557, 7.6], [5.338, 0.598, 10.923], [10.426, 5.354, 6.469], [1.465, 5.712, 6.017], [9.505, 4.136, 12.1], [2.049, 9.42, 9.262], [2.702, 5.34, 8.295], [10.178, 4.321, 10.638], [10.083, 3.88, 5.912], [-0.013, 4.47, 13.368], [9.359, 0.531, 8.639], [7.016, 2.098, 5.79], [4.957, 0.007, 5.891], [5.346, 5.989, 5.341], [6.513, 0.741, 8.259], [1.21, 9.049, 7.923], [5.143, 7.518, 5.951], [9.977, 2.309, 6.258], [8.341, 8.915, 10.638], [9.322, 2.523, 12.211], [2.446, 6.644, 12.664], [9.336, 6.486, 5.974], [7.905, 10.429, 8.278], [4.201, 10.369, 10.044], [2.366, 6.455, 7.168], [0.948, 1.643, 5.924], [6.15, 10.04, 11.847], [6.298, 1.215, 9.785], [7.331, 5.355, 7.038], [1.164, 8.635, 11.669], [8.602, 1.874, 5.45], [3.9, 3.381, 9.562], [1.222, 7.476, 7.713], [6.362, 3.542, 5.389], [3.753, 7.246, 6.814], [2.174, 0.802, 6.604], [5.052, 7.019, 10.841], [5.979, 4.816, 6.319], [10.334, 9.829, 8.198], [5.356, 10.391, 7.488], [4.13, 4.898, 8.916], [1.809, 9.721, 6.575], [3.571, 7.695, 10.627], [3.398, 2.724, 10.953], [3.577, 0.885, 5.783], [9.633, 0.913, 10.164], [4.888, 5.607, 10.095], [1.229, 9.613, 12.976], [8.545, 7.534, 8.169], [7.702, 5.433, 21.797], [10.481, 4.198, 19.145], [2.451, 6.552, 22.094], [9.532, 6.702, 19.843], [3.136, 8.479, 15.972], [9.453, 1.3, 22.095], [0.686, 6.839, 17.691], [7.7, 7.959, 21.605], [2.834, 9.731, 13.345], [4.201, 3.968, 23.194], [4.192, 2.712, 21.611], [5.951, 7.925, 23.557], [2.45, 1.303, 22.095], [4.534, 1.27, 17.814], [5.953, 6.551, 22.089], [4.2, 9.217, 23.192], [2.454, 5.118, 23.624], [2.376, 3.18, 18.269], [5.485, 3.514, 16.208], [0.698, 7.958, 21.608], [7.859, 7.942, 19.469], [8.996, 3.713, 14.835], [4.107, 2.517, 19.301], [5.954, 5.116, 23.617], [0.699, 2.709, 21.613], [5.905, 1.606, 20.056], [6.245, 1.804, 16.351], [5.952, 1.301, 22.094], [9.452, 2.673, 23.565], [2.448, 7.925, 23.563], [5.951, 10.365, 23.62], [2.452, 10.367, 23.621], [4.2, 0.186, 21.802], [7.7, 2.709, 21.61], [4.973, 8.91, 18.006], [9.615, 5.378, 17.934], [7.308, 2.953, 19.543], [0.781, 2.431, 19.434], [3.484, 10.112, 17.251], [2.448, 6.773, 20.012], [7.565, 1.843, 17.878], [0.701, 9.214, 23.192], [7.702, 9.213, 23.19], [9.452, 10.364, 23.622], [2.405, 0.652, 15.96], [9.806, 9.225, 19.218], [6.034, 6.985, 19.939], [8.964, 0.323, 18.276], [7.667, 7.123, 17.631], [7.702, 0.184, 21.803], [2.549, 6.832, 16.836], [4.215, 7.67, 19.415], [9.45, 7.922, 23.56], [0.785, 7.908, 19.464], [10.29, 2.085, 14.992], [7.703, 3.967, 23.19], [7.877, 4.529, 18.362], [9.45, 5.116, 23.619], [2.435, 8.893, 18.586], [0.702, 3.965, 23.196], [5.535, 3.935, 19.042], [5.95, 2.676, 23.562], [5.747, 7.315, 15.227], [0.702, 0.182, 21.802], [0.703, 5.431, 21.803], [2.45, 2.676, 23.567], [9.453, 6.55, 22.09], [4.193, 7.961, 21.608], [9.276, 1.616, 19.94], [4.2, 5.435, 21.802], [5.177, 0.178, 15.538], [2.475, 1.396, 20.041], [2.094, 4.663, 13.615], [0.279, 9.297, 14.208], [3.867, 7.696, 14.073], [8.363, 10.124, 16.395], [9.316, 0.311, 14.677], [7.074, 6.407, 13.78], [0.243, 1.309, 17.824], [7.687, 2.128, 14.963], [4.148, 6.328, 17.872], [1.391, 2.547, 16.326], [7.324, 9.644, 18.737], [3.569, 1.078, 14.275], [7.744, 8.359, 13.244], [8.145, 4.738, 12.729], [2.909, 5.977, 15.158], [2.69, 2.936, 14.656], [7.743, 5.167, 15.476], [10.292, 4.352, 16.313], [6.147, 5.262, 17.237], [6.623, 8.794, 16.634]]}, "notes_on_the_results": {"known_limit": "Where our DFT code holds a lanthanide's 4f shell in the core, it uses pslibrary's PAW files with an added f projector. That projector was set by agreement with VASP, so a repeat in VASP isn't wholly independent. "}, "run_times": ["melt and quench of 2 cells with the learned potential PET-MAD, 64 runs (164 atoms): 2,026 to 4,630 s each on 4 vCPUs (AMD EPYC, Intel Xeon).", "r²SCAN relaxation in our DFT code, 127 runs (164 atoms): 117 to 1,345 s each on 16 vCPUs (AMD EPYC, Intel Xeon).", "HSE06 single point in our DFT code, 4 runs (164 atoms): 503 to 930 s each on 16 vCPUs (AMD EPYC, Intel Xeon)."]}